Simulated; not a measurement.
{"formula": "Sr3Pd2O5", "space_group": "Immm", "property": "plasma frequency and Fermi velocity", "method": {"name": "r²SCAN", "program": "The DFT code and BoltzTraP2 26.3.1", "known_error": "In our tests on 28 metals, its plasma frequencies missed the measured ones by 13% in the median and were mostly too high, most of all in the magnets Fe and FeSn, at 1.7 and 2.6 times the measured."}, "notes": ["BoltzTraP2 interpolated the bands from 686 irreducible k-points. The sums over the Fermi surface are at 300 K, without spin–orbit coupling. The plasma frequency is Drude's, unscreened. All electrons are taken to have one mean free path λ, which isn't calculated. Correlations that make electrons heavier are left out."], "caution": "Some of these results are doubtful; see the notes after them.", "values": {"plasma_frequency_eV": 0.36, "rms_fermi_velocity_1e5_m_per_s": 1.45, "resistivity_times_mean_free_path_1e-16_ohm_m2": 669, "lowest_plasma_frequency_eV": 0.14, "highest_plasma_frequency_eV": 0.58, "resistivity_times_mean_free_path_along_best_axis_1e-16_ohm_m2": 287, "resistivity_times_mean_free_path_along_worst_axis_1e-16_ohm_m2": null}, "structure": {"cell": {"a": 3.502, "b": 4.02, "c": 20.853}, "sites": [["Sr", "2a", 0, 0, 0], ["Sr", "4i", 0, 0, 0.1858], ["Pd", "4i", 0, 0, 0.4013], ["O", "2c", 0.5, 0.5, 0], ["O", "4i", 0, 0, 0.3043], ["O", "4j", 0.5, 0, 0.0951]], "relaxed_in": "r²SCAN", "starting_structure": "a calculated one, made by putting other elements into a structure from the Materials Project or the Crystallography Open Database and relaxing it with the learned potential PET-OMat"}, "ground_state": {"method": "r²SCAN", "program": "dft", "energy_above_hull_meV_per_atom": 29, "magnetic_order": "none"}, "notes_on_the_results": {"notes": ["The plasma frequency is 0.58 eV along b, 0.19 along c and 0.14 along a, with a root mean square of 0.36. On their own k-mesh, these sums have 0.035 states per eV and atom at the Fermi level.", "The resistivity times λ is 287 × 10⁻¹⁶ Ω m² along b, 1900 along c and 2000 along a, with a harmonic mean of 669. A product of over 999 isn't given as a value, since it is only rough, and the k-mesh's noise can make it far too low.", "A plasma frequency under 0.2 eV may be mostly the k-mesh's noise.", "In this method it has few carriers, whose number rests on a slight overlap of the bands, so these figures are only rough.", "The remaining notes are on the crystal's structure and ground state.", "The ground state's bands, in r²SCAN, touch or overlap only slightly, and that functional can close a real gap."]}, "run_times": {"this_property": ["r²SCAN single point with band energies, 5 runs (10 atoms, 288 k-points): from 9 s (bands at 120 k-points) to 15 s (bands at 320 k-points) on 16 vCPUs (AMD EPYC), summing to 67 s.", "BoltzTraP2, band interpolation and Boltzmann transport, 3 runs (10 atoms, 6 bands): from 3 s (120 irreducible k-points) to 4 s (686 irreducible k-points) on 4 vCPUs (AMD EPYC), summing to 11 s.", "Together these used 19 vCPU-minutes."]}}